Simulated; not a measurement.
{"material": "amorphous TiO₂ on InGaAs₂", "family": "amorphous insulators on silicon, germanium and other cubic channels", "design": {"channel": "InGaAs2", "host": "Ti", "guest": null, "share": 0.5, "nitrogen": 0}, "what": "one periodic stack of amorphous TiO₂ and InGaAs₂(001), with two interfaces", "formula": "Ga24In24Ti48As40O108", "method": "A stack is periodic, with two abrupt interfaces on InGaAs₂(001), and has no native oxide, interlayer, hydrogen or fixed charge. Both of the channel's faces end in Ga and In. The insulator has just enough extra anions to take the electrons of the faces' cut bonds. The channel is an unstrained, ordered cell of eight atoms, and not a random alloy. The insulator was melted and quenched between the faces by the learned potential PET-MAD, with every mass set to 25 u, under restraints that keep the channel whole, its back bonds free of anions, the anions apart and the film unpolarised. Then r²SCAN relaxed it for up to about eight steps at one k-point, with the channel's inner planes held, and lined up the two sides by the potentials at their atoms. The insulator's edges are medians over 6 cells of the glass alone, which PET-MAD quenched and r²SCAN relaxed. They are from PBE0 with 1/ε∞ of exact exchange, in one snapshot of PET-MAD's zero-point and 300 K vibrations. The channel's edges are HSE06's at r²SCAN's lattice, with the valence edge raised as spin–orbit coupling raises r²SCAN's. The code is our DFT code, but for the channel's lattice and spin–orbit shift and the glass's ε∞, which are VASP's.", "check_against_measurements": {"summary": "This method failed its check, against internal photoemission from one group on 12 channels and photoemission from seven groups on silicon. Between channels, a change in the insulator's conduction edge over the channel's valence edge was 0.68 eV off (root mean square), where 0.5 was allowed and predicting no change gives 0.70. A change of insulator was 0.69 eV off for electrons, against 0.64, and 0.87 for holes, against 0.92. Without silica, both were about twice as far off as predicting no change. Against internal photoemission, the conduction edges of insulators other than silica lay 0.5 eV too low on silicon, on average, and 0.5 eV too high on germanium. Barriers for holes were 0.7 eV too high on average, and Al₂O₃'s and HfO₂'s on silicon 0.9 to 2.3 eV too high. Nine of the alloy channels weren't compared, SiGe among them. The channel's gap, which the barrier for electrons subtracts, is unchecked, as are the density, the permittivity and the bonds.", "properties": {}}, "caveats": ["The potential feels no long-range field, and it sets where the ions near the interface end up, and so the interface's dipole. Melting eight pairs again in r²SCAN moved their mean barriers by up to 0.7 eV, and the standard errors leave that out.", "A stack has a gap if r²SCAN gives it over 0.3 eV at its one k-point. The others are averaged in, and the mean is unsound if they are the majority.", "By our own rule, a cell is partly crystallised if its cations' strongest Bragg peak is over half a perfect crystal's. Glassy ones have 0.15 to 0.4 of it, and some lie between.", "The hybrid's gaps of these glasses can miss those of real films by about 2 eV either way. Silica's is 9.9 eV against a measured 8.9 (Afanas'ev and Stesmans, 2000)."], "this_stack": {"electron_barrier_ev": 1.515, "hole_barrier_ev": 2.625, "r2scan_gap_at_one_k_point_ev": 1.414}, "mean_of_all_stacks": {"electron_barrier_ev": 1.386, "hole_barrier_ev": 2.753, "percent_with_a_gap": 100.0}, "partly_crystallised": false, "strongest_bragg_peak_of_the_cations": 0.23, "mean_atom_of_the_channel_faces": {"bonds_to_insulator_anions": 2.312, "bonds_to_insulator_cations": 0.312, "bonds_along_the_face": 0.0, "share_with_under_four_bonds": 0.0}, "largest_force_left_ev_angstrom": 0.041, "quench_ps": 14.1, "structure_from_learned_potential": {"lattice_angstrom": [[11.782, 0.0, 0.0], [0.0, 11.782, 0.0], [0.0, 0.0, 31.444]], "sites_fractional": [["Ga", 0.9958, 0.0117, 0.466], ["In", 0.2306, 0.2162, 0.4637], ["Ga", 0.9991, 0.4821, 0.4696], ["In", 0.2564, 0.7713, 0.4692], ["Ga", 0.4978, 0.9826, 0.4576], ["In", 0.7799, 0.287, 0.4739], ["Ga", 0.4859, 0.5235, 0.4772], ["In", 0.7359, 0.7301, 0.4607], ["As", 0.1167, 0.3674, 0.4209], ["As", 0.391, 0.126, 0.4183], ["As", 0.1057, 0.8737, 0.4228], ["As", 0.3781, 0.6318, 0.4231], ["As", 0.6113, 0.3828, 0.4291], ["As", 0.8823, 0.1394, 0.4221], ["As", 0.6226, 0.8708, 0.4148], ["As", 0.8889, 0.6144, 0.4217], ["Ga", 0.9998, 0.2498, 0.3733], ["In", 0.2469, 0.9967, 0.3751], ["Ga", 0.9989, 0.7461, 0.3751], ["In", 0.2508, 0.4999, 0.3759], ["Ga", 0.5091, 0.2582, 0.3764], ["In", 0.7571, 0.0088, 0.3738], ["Ga", 0.4962, 0.7456, 0.3734], ["In", 0.743, 0.4943, 0.3764], ["As", 0.1151, 0.125, 0.3278], ["As", 0.385, 0.375, 0.3278], ["As", 0.1151, 0.625, 0.3278], ["As", 0.385, 0.875, 0.3278], ["As", 0.6151, 0.125, 0.3278], ["As", 0.885, 0.375, 0.3278], ["As", 0.6151, 0.625, 0.3278], ["As", 0.885, 0.875, 0.3278], ["Ga", 0.0, 0.0, 0.281], ["In", 0.25, 0.25, 0.281], ["Ga", 0.0, 0.5, 0.281], ["In", 0.25, 0.75, 0.281], ["Ga", 0.5, 0.0, 0.281], ["In", 0.75, 0.25, 0.281], ["Ga", 0.5, 0.5, 0.281], ["In", 0.75, 0.75, 0.281], ["As", 0.1151, 0.375, 0.2342], ["As", 0.385, 0.125, 0.2342], ["As", 0.1151, 0.875, 0.2342], ["As", 0.385, 0.625, 0.2342], ["As", 0.6151, 0.375, 0.2342], ["As", 0.885, 0.125, 0.2342], ["As", 0.6151, 0.875, 0.2342], ["As", 0.885, 0.625, 0.2342], ["Ga", 0.0, 0.25, 0.1873], ["In", 0.25, 0.0, 0.1873], ["Ga", 0.0, 0.75, 0.1873], ["In", 0.25, 0.5, 0.1873], ["Ga", 0.5, 0.25, 0.1873], ["In", 0.75, 0.0, 0.1873], ["Ga", 0.5, 0.75, 0.1873], ["In", 0.75, 0.5, 0.1873], ["As", 0.1151, 0.125, 0.1405], ["As", 0.385, 0.375, 0.1405], ["As", 0.1151, 0.625, 0.1405], ["As", 0.385, 0.875, 0.1405], ["As", 0.6151, 0.125, 0.1405], ["As", 0.885, 0.375, 0.1405], ["As", 0.6151, 0.625, 0.1405], ["As", 0.885, 0.875, 0.1405], ["Ga", 0.9982, 0.9958, 0.0931], ["In", 0.2464, 0.2552, 0.0957], ["Ga", 0.997, 0.5047, 0.0968], ["In", 0.2523, 0.7491, 0.0894], ["Ga", 0.5014, 0.9982, 0.095], ["In", 0.7441, 0.2498, 0.0909], ["Ga", 0.497, 0.5039, 0.0931], ["In", 0.7485, 0.7516, 0.092], ["As", 0.1208, 0.3953, 0.0533], ["As", 0.3749, 0.1171, 0.0535], ["As", 0.1051, 0.8712, 0.0413], ["As", 0.3808, 0.6132, 0.0412], ["As", 0.6079, 0.3817, 0.0444], ["As", 0.875, 0.1085, 0.0457], ["As", 0.616, 0.8804, 0.0441], ["As", 0.8825, 0.6168, 0.0479], ["Ga", 0.0005, 0.256, 0.0185], ["In", 0.2169, 0.0319, 0.0034], ["Ga", 0.9889, 0.7332, 0.9963], ["In", 0.2244, 0.5033, 0.9875], ["Ga", 0.4611, 0.2637, 0.0096], ["In", 0.7652, 0.9707, 0.9874], ["Ga", 0.5248, 0.725, 0.0028], ["In", 0.7654, 0.4829, 0.9972], ["Ti", 0.8241, 0.8924, 0.5494], ["O", 0.4913, 0.4979, 0.6615], ["Ti", 0.7403, 0.2819, 0.6311], ["Ti", 0.8092, 0.7325, 0.6708], ["O", 0.5044, 0.0199, 0.9112], ["Ti", 0.7343, 0.7383, 0.9376], ["O", 0.3874, 0.3215, 0.591], ["O", 0.9501, 0.4237, 0.875], ["O", 0.7357, 0.5537, 0.5533], ["Ti", 0.8463, 0.5214, 0.5909], ["O", 0.3424, 0.2025, 0.8128], ["Ti", 0.5514, 0.4209, 0.8709], ["Ti", 0.9984, 0.8417, 0.7234], ["O", 0.0995, 0.6467, 0.968], ["Ti", 0.4379, 0.6169, 0.9101], ["O", 0.6207, 0.8611, 0.7429], ["O", 0.9799, 0.7771, 0.6668], ["O", 0.6685, 0.3508, 0.6766], ["O", 0.8357, 0.5464, 0.7438], ["O", 0.8387, 0.6112, 0.6366], ["O", 0.8402, 0.7892, 0.7308], ["O", 0.0717, 0.1457, 0.6691], ["O", 0.5944, 0.1802, 0.8129], ["Ti", 0.153, 0.017, 0.6436], ["O", 0.9528, 0.3797, 0.7827], ["Ti", 0.5825, 0.714, 0.738], ["O", 0.6188, 0.613, 0.4842], ["O", 0.8942, 0.9492, 0.5039], ["Ti", 0.2317, 0.2458, 0.9513], ["O", 0.2638, 0.2179, 0.5305], ["Ti", 0.3921, 0.178, 0.6118], ["O", 0.2544, 0.9779, 0.5477], ["O", 0.2885, 0.1065, 0.9503], ["O", 0.7688, 0.8526, 0.6421], ["O", 0.913, 0.5864, 0.8256], ["Ti", 0.4515, 0.5333, 0.7906], ["O", 0.1022, 0.5333, 0.7766], ["O", 0.3834, 0.9304, 0.6842], ["Ti", 0.3636, 0.6762, 0.5672], ["O", 0.2067, 0.858, 0.6358], ["Ti", 0.9652, 0.3705, 0.9331], ["O", 0.091, 0.5915, 0.4937], ["O", 0.5933, 0.6759, 0.602], ["O", 0.1098, 0.6793, 0.5946], ["O", 0.9504, 0.2268, 0.7303], ["O", 0.4497, 0.7676, 0.9506], ["Ti", 0.8654, 0.667, 0.7775], ["O", 0.4865, 0.3894, 0.817], ["Ti", 0.5899, 0.1473, 0.9226], ["Ti", 0.6326, 0.1062, 0.5561], ["Ti", 0.3165, 0.7922, 0.6723], ["O", 0.8358, 0.3642, 0.5929], ["Ti", 0.8275, 0.5319, 0.8771], ["O", 0.6461, 0.8829, 0.8309], ["O", 0.1294, 0.1465, 0.7621], ["O", 0.4649, 0.0724, 0.579], ["O", 0.8714, 0.819, 0.8133], ["O", 0.0577, 0.98, 0.6036], ["O", 0.663, 0.67, 0.6872], ["O", 0.8915, 0.3811, 0.6803], ["O", 0.5471, 0.017, 0.5122], ["O", 0.6642, 0.8785, 0.9383], ["O", 0.7646, 0.0343, 0.776], ["O", 0.4736, 0.0957, 0.749], ["Ti", 0.3066, 0.3816, 0.547], ["Ti", 0.7384, 0.8848, 0.7828], ["Ti", 0.0796, 0.2979, 0.7613], ["O", 0.7065, 0.188, 0.5196], ["Ti", 0.2774, 0.8389, 0.8395], ["Ti", 0.2221, 0.2347, 0.8454], ["O", 0.1185, 0.0864, 0.4902], ["O", 0.4387, 0.8195, 0.5626], ["O", 0.4361, 0.1598, 0.6657], ["O", 0.0335, 0.7264, 0.7578], ["Ti", 0.9666, 0.8454, 0.8597], ["O", 0.3879, 0.411, 0.5003], ["O", 0.1401, 0.4015, 0.5385], ["O", 0.5133, 0.4949, 0.9245], ["O", 0.1116, 0.389, 0.9493], ["Ti", 0.0054, 0.341, 0.5624], ["O", 0.6573, 0.6522, 0.9778], ["Ti", 0.0068, 0.0791, 0.7198], ["O", 0.4639, 0.3219, 0.7351], ["O", 0.1239, 0.1157, 0.8476], ["O", 0.7442, 0.0987, 0.9308], ["O", 0.0304, 0.1932, 0.5577], ["O", 0.5701, 0.2793, 0.8929], ["O", 0.8991, 0.3466, 0.9878], ["Ti", 0.0483, 0.484, 0.8277], ["Ti", 0.5518, 0.4155, 0.7054], ["O", 0.8239, 0.16, 0.6427], ["O", 0.4719, 0.6022, 0.5364], ["O", 0.9288, 0.814, 0.5769], ["O", 0.1048, 0.8865, 0.8381], ["O", 0.4603, 0.7235, 0.7003], ["O", 0.74, 0.0047, 0.5799], ["Ti", 0.8511, 0.3883, 0.7378], ["O", 0.6283, 0.2176, 0.5999], ["O", 0.1333, 0.5614, 0.8656], ["Ti", 0.7366, 0.1779, 0.796], ["Ti", 0.6282, 0.6575, 0.5454], ["O", 0.9179, 0.9737, 0.8864], ["O", 0.6919, 0.4763, 0.8591], ["O", 0.7202, 0.7851, 0.5268], ["Ti", 0.1519, 0.666, 0.9089], ["O", 0.2254, 0.7201, 0.7095], ["Ti", 0.7736, 0.0118, 0.6542], ["O", 0.7371, 0.3026, 0.76], ["O", 0.2446, 0.7802, 0.8934], ["O", 0.9811, 0.5237, 0.5656], ["Ti", 0.1656, 0.1062, 0.5493], ["Ti", 0.0244, 0.3019, 0.6704], ["O", 0.1159, 0.1809, 0.99], ["Ti", 0.1987, 0.6439, 0.7603], ["O", 0.9183, 0.3758, 0.5021], ["O", 0.2767, 0.966, 0.804], ["O", 0.4398, 0.8325, 0.8582], ["O", 0.9603, 0.2197, 0.9185], ["O", 0.8194, 0.1826, 0.8454], ["O", 0.6383, 0.0312, 0.677], ["O", 0.1421, 0.3446, 0.8167], ["O", 0.1058, 0.9537, 0.6977], ["O", 0.2807, 0.5288, 0.5705], ["O", 0.3334, 0.3312, 0.9837], ["Ti", 0.579, 0.7465, 0.8337], ["Ti", 0.1344, 0.0184, 0.8025], ["O", 0.5645, 0.5301, 0.7471], ["O", 0.4561, 0.5748, 0.8532], ["Ti", 0.1329, 0.5758, 0.5491], ["O", 0.8581, 0.8046, 0.9712], ["O", 0.2619, 0.2867, 0.8958], ["O", 0.0088, 0.9663, 0.7655], ["O", 0.1235, 0.3562, 0.711], ["O", 0.8061, 0.6836, 0.8915], ["O", 0.8341, 0.4898, 0.935], ["O", 0.379, 0.9006, 0.4823], ["O", 0.3223, 0.5391, 0.7639], ["O", 0.702, 0.6989, 0.7903], ["O", 0.0584, 0.3499, 0.6183], ["Ti", 0.4062, 0.9519, 0.5405], ["Ti", 0.0532, 0.8057, 0.6144], ["Ti", 0.4683, 0.2253, 0.7823], ["O", 0.2958, 0.5812, 0.9315], ["O", 0.2466, 0.7111, 0.5312], ["Ti", 0.5149, 0.8668, 0.9109], ["O", 0.3748, 0.692, 0.6285], ["O", 0.0195, 0.7448, 0.8975], ["O", 0.2522, 0.7261, 0.8045], ["O", 0.2432, 0.1224, 0.6111], ["Ti", 0.5222, 0.644, 0.652], ["O", 0.8847, 0.9985, 0.6961], ["Ti", 0.4886, 0.0403, 0.697], ["O", 0.5553, 0.1826, 0.9745], ["O", 0.4866, 0.6985, 0.7882], ["O", 0.5912, 0.7178, 0.8929], ["Ti", 0.8682, 0.118, 0.8935]]}, "structure_after_r2scan": {"lattice_angstrom": [[11.782, 0.0, 0.0], [0.0, 11.782, 0.0], [0.0, 0.0, 31.444]], "sites_fractional": [["Ga", 0.9976, 0.0112, 0.4656], ["In", 0.2303, 0.2168, 0.4664], ["Ga", 0.0016, 0.4832, 0.4695], ["In", 0.2585, 0.7715, 0.4692], ["Ga", 0.4988, 0.9849, 0.4564], ["In", 0.7829, 0.288, 0.4736], ["Ga", 0.4863, 0.5229, 0.4775], ["In", 0.7372, 0.7327, 0.461], ["As", 0.1185, 0.3659, 0.4215], ["As", 0.3895, 0.1294, 0.4193], ["As", 0.1068, 0.873, 0.4227], ["As", 0.3802, 0.6324, 0.423], ["As", 0.6122, 0.3818, 0.4296], ["As", 0.885, 0.1408, 0.4222], ["As", 0.6238, 0.8712, 0.4145], ["As", 0.8902, 0.6165, 0.4224], ["Ga", 0.0017, 0.2512, 0.3732], ["In", 0.248, 0.998, 0.3756], ["Ga", 0.9989, 0.7466, 0.3749], ["In", 0.2515, 0.5004, 0.3764], ["Ga", 0.5087, 0.2585, 0.3762], ["In", 0.7584, 0.0099, 0.3741], ["Ga", 0.497, 0.7462, 0.3733], ["In", 0.7442, 0.4958, 0.3769], ["As", 0.1151, 0.125, 0.3278], ["As", 0.385, 0.375, 0.3278], ["As", 0.1151, 0.625, 0.3278], ["As", 0.385, 0.875, 0.3278], ["As", 0.6151, 0.125, 0.3278], ["As", 0.885, 0.375, 0.3278], ["As", 0.6151, 0.625, 0.3278], ["As", 0.885, 0.875, 0.3278], ["Ga", 0.0, 0.0, 0.281], ["In", 0.25, 0.25, 0.281], ["Ga", 0.0, 0.5, 0.281], ["In", 0.25, 0.75, 0.281], ["Ga", 0.5, 0.0, 0.281], ["In", 0.75, 0.25, 0.281], ["Ga", 0.5, 0.5, 0.281], ["In", 0.75, 0.75, 0.281], ["As", 0.1151, 0.375, 0.2342], ["As", 0.385, 0.125, 0.2342], ["As", 0.1151, 0.875, 0.2342], ["As", 0.385, 0.625, 0.2342], ["As", 0.6151, 0.375, 0.2342], ["As", 0.885, 0.125, 0.2342], ["As", 0.6151, 0.875, 0.2342], ["As", 0.885, 0.625, 0.2342], ["Ga", 0.0, 0.25, 0.1873], ["In", 0.25, 0.0, 0.1873], ["Ga", 0.0, 0.75, 0.1873], ["In", 0.25, 0.5, 0.1873], ["Ga", 0.5, 0.25, 0.1873], ["In", 0.75, 0.0, 0.1873], ["Ga", 0.5, 0.75, 0.1873], ["In", 0.75, 0.5, 0.1873], ["As", 0.1151, 0.125, 0.1405], ["As", 0.385, 0.375, 0.1405], ["As", 0.1151, 0.625, 0.1405], ["As", 0.385, 0.875, 0.1405], ["As", 0.6151, 0.125, 0.1405], ["As", 0.885, 0.375, 0.1405], ["As", 0.6151, 0.625, 0.1405], ["As", 0.885, 0.875, 0.1405], ["Ga", 0.998, 0.9962, 0.0928], ["In", 0.2477, 0.254, 0.0959], ["Ga", 0.9979, 0.5043, 0.0964], ["In", 0.253, 0.7487, 0.0895], ["Ga", 0.5016, 0.9981, 0.0944], ["In", 0.7447, 0.2494, 0.091], ["Ga", 0.4974, 0.5037, 0.0929], ["In", 0.7482, 0.7526, 0.0918], ["As", 0.1236, 0.3957, 0.0532], ["As", 0.3753, 0.117, 0.0526], ["As", 0.107, 0.8723, 0.0413], ["As", 0.3823, 0.6141, 0.0409], ["As", 0.6093, 0.3816, 0.0442], ["As", 0.8757, 0.1098, 0.0451], ["As", 0.6177, 0.8829, 0.043], ["As", 0.8833, 0.6176, 0.0478], ["Ga", 0.0024, 0.2574, 0.0185], ["In", 0.2164, 0.0346, 0.0025], ["Ga", 0.9913, 0.7347, 0.997], ["In", 0.2273, 0.504, 0.9877], ["Ga", 0.4612, 0.2649, 0.0095], ["In", 0.7666, 0.9733, 0.9864], ["Ga", 0.5281, 0.7261, 0.0023], ["In", 0.7661, 0.4841, 0.9971], ["Ti", 0.8245, 0.8959, 0.5488], ["O", 0.4912, 0.5004, 0.6625], ["Ti", 0.7397, 0.2817, 0.6293], ["Ti", 0.8119, 0.7328, 0.6705], ["O", 0.5068, 0.0195, 0.9102], ["Ti", 0.7408, 0.7392, 0.938], ["O", 0.3943, 0.3231, 0.5897], ["O", 0.9519, 0.4241, 0.8748], ["O", 0.7379, 0.5561, 0.5516], ["Ti", 0.8472, 0.5229, 0.5897], ["O", 0.3459, 0.2059, 0.8114], ["Ti", 0.5528, 0.423, 0.8712], ["Ti", 0.0021, 0.8417, 0.7225], ["O", 0.1022, 0.6494, 0.968], ["Ti", 0.4406, 0.6175, 0.9099], ["O", 0.6259, 0.8614, 0.744], ["O", 0.9824, 0.7798, 0.6659], ["O", 0.6724, 0.3532, 0.6754], ["O", 0.8419, 0.5488, 0.7425], ["O", 0.8403, 0.6126, 0.6356], ["O", 0.8438, 0.7908, 0.7303], ["O", 0.0725, 0.148, 0.6681], ["O", 0.599, 0.179, 0.8132], ["Ti", 0.1608, 0.023, 0.6432], ["O", 0.9547, 0.3813, 0.7821], ["Ti", 0.587, 0.7152, 0.7383], ["O", 0.6155, 0.6203, 0.4844], ["O", 0.8929, 0.9501, 0.5029], ["Ti", 0.2323, 0.2482, 0.9504], ["O", 0.2619, 0.2178, 0.5327], ["Ti", 0.4015, 0.1802, 0.6103], ["O", 0.264, 0.9782, 0.548], ["O", 0.2866, 0.1083, 0.9484], ["O", 0.7677, 0.8519, 0.6422], ["O", 0.9165, 0.5866, 0.8253], ["Ti", 0.4568, 0.5322, 0.7901], ["O", 0.1078, 0.536, 0.7779], ["O", 0.3825, 0.9373, 0.6836], ["Ti", 0.3678, 0.6732, 0.5674], ["O", 0.2086, 0.8611, 0.6358], ["Ti", 0.9666, 0.3715, 0.9334], ["O", 0.0948, 0.5932, 0.4931], ["O", 0.5938, 0.6717, 0.6026], ["O", 0.1099, 0.6841, 0.5935], ["O", 0.9522, 0.2268, 0.7305], ["O", 0.455, 0.7684, 0.9496], ["Ti", 0.8744, 0.6677, 0.7767], ["O", 0.4938, 0.3892, 0.8159], ["Ti", 0.5896, 0.1486, 0.9222], ["Ti", 0.6344, 0.106, 0.5551], ["Ti", 0.3198, 0.7961, 0.673], ["O", 0.8368, 0.3653, 0.5922], ["Ti", 0.8301, 0.5326, 0.8771], ["O", 0.6527, 0.8848, 0.8313], ["O", 0.1307, 0.1455, 0.7616], ["O", 0.4706, 0.0685, 0.5789], ["O", 0.8759, 0.8205, 0.8132], ["O", 0.0745, 0.9922, 0.5989], ["O", 0.665, 0.6708, 0.6875], ["O", 0.8962, 0.3808, 0.6801], ["O", 0.5507, 0.0178, 0.511], ["O", 0.6693, 0.8786, 0.9365], ["O", 0.7713, 0.0367, 0.776], ["O", 0.4793, 0.0991, 0.7483], ["Ti", 0.3063, 0.3807, 0.547], ["Ti", 0.7451, 0.8868, 0.7831], ["Ti", 0.0806, 0.2968, 0.761], ["O", 0.7118, 0.1868, 0.5195], ["Ti", 0.2837, 0.8379, 0.8394], ["Ti", 0.2253, 0.2355, 0.8448], ["O", 0.12, 0.0818, 0.4922], ["O", 0.4492, 0.8124, 0.5598], ["O", 0.4447, 0.1672, 0.6647], ["O", 0.0325, 0.7248, 0.7573], ["Ti", 0.9703, 0.8486, 0.8598], ["O", 0.3837, 0.4108, 0.4996], ["O", 0.1405, 0.4041, 0.5373], ["O", 0.5181, 0.4976, 0.925], ["O", 0.1126, 0.3911, 0.9489], ["Ti", 0.0062, 0.3427, 0.5615], ["O", 0.6611, 0.6541, 0.9774], ["Ti", 0.0081, 0.079, 0.7189], ["O", 0.4682, 0.3244, 0.7349], ["O", 0.1309, 0.1139, 0.847], ["O", 0.7443, 0.1022, 0.9301], ["O", 0.0321, 0.1965, 0.5573], ["O", 0.568, 0.2804, 0.8926], ["O", 0.9007, 0.3482, 0.9876], ["Ti", 0.0515, 0.4844, 0.8286], ["Ti", 0.556, 0.4171, 0.705], ["O", 0.8224, 0.1601, 0.6415], ["O", 0.4744, 0.5935, 0.5374], ["O", 0.9322, 0.8272, 0.5784], ["O", 0.1079, 0.8867, 0.8374], ["O", 0.4629, 0.7287, 0.701], ["O", 0.7411, 0.0059, 0.5802], ["Ti", 0.8542, 0.3893, 0.7371], ["O", 0.6262, 0.2196, 0.5986], ["O", 0.1347, 0.5632, 0.8664], ["Ti", 0.7408, 0.1802, 0.7957], ["Ti", 0.6276, 0.659, 0.5451], ["O", 0.9207, 0.977, 0.8864], ["O", 0.6937, 0.4766, 0.8595], ["O", 0.722, 0.7862, 0.5276], ["Ti", 0.1546, 0.6686, 0.9095], ["O", 0.2263, 0.7275, 0.7104], ["Ti", 0.7738, 0.0117, 0.6532], ["O", 0.7386, 0.3037, 0.7592], ["O", 0.2467, 0.7834, 0.8931], ["O", 0.9823, 0.5268, 0.5648], ["Ti", 0.1636, 0.0992, 0.5509], ["Ti", 0.0306, 0.3059, 0.6695], ["O", 0.1165, 0.1821, 0.9891], ["Ti", 0.2061, 0.642, 0.7601], ["O", 0.9202, 0.3777, 0.5024], ["O", 0.2812, 0.9636, 0.8028], ["O", 0.4436, 0.8305, 0.8575], ["O", 0.9623, 0.2203, 0.9183], ["O", 0.8233, 0.1868, 0.845], ["O", 0.6393, 0.0308, 0.6768], ["O", 0.1414, 0.3438, 0.8168], ["O", 0.1085, 0.9576, 0.6966], ["O", 0.2802, 0.5287, 0.5713], ["O", 0.335, 0.3324, 0.9826], ["Ti", 0.5884, 0.747, 0.8333], ["Ti", 0.1394, 0.0166, 0.8017], ["O", 0.5702, 0.5308, 0.747], ["O", 0.4549, 0.5686, 0.8535], ["Ti", 0.135, 0.5766, 0.5484], ["O", 0.8616, 0.8069, 0.9707], ["O", 0.2634, 0.2905, 0.8947], ["O", 0.0124, 0.9649, 0.7643], ["O", 0.1284, 0.3563, 0.7114], ["O", 0.8103, 0.6838, 0.8911], ["O", 0.8366, 0.491, 0.9349], ["O", 0.3826, 0.9003, 0.4817], ["O", 0.3283, 0.5387, 0.7618], ["O", 0.7075, 0.6999, 0.7904], ["O", 0.0625, 0.3548, 0.6176], ["Ti", 0.4133, 0.9481, 0.5396], ["Ti", 0.0592, 0.8103, 0.6139], ["Ti", 0.4743, 0.2283, 0.7824], ["O", 0.2985, 0.5837, 0.9313], ["O", 0.2518, 0.71, 0.5313], ["Ti", 0.5202, 0.8671, 0.9098], ["O", 0.3762, 0.6968, 0.6292], ["O", 0.0227, 0.7487, 0.8976], ["O", 0.2569, 0.7231, 0.805], ["O", 0.2526, 0.1257, 0.6124], ["Ti", 0.5234, 0.6461, 0.6527], ["O", 0.8869, 0.9987, 0.6946], ["Ti", 0.49, 0.0459, 0.696], ["O", 0.554, 0.1828, 0.9738], ["O", 0.4923, 0.696, 0.7891], ["O", 0.5954, 0.7158, 0.8915], ["Ti", 0.8688, 0.1208, 0.8934]]}, "definitions": "The barrier for holes is the channel's valence edge less the insulator's, and that for electrons is the insulator's conduction edge less the channel's. By our own rule, the glass's valence edge passes over one filled level for every 20 anions, which in oxides usually puts it 0.2 to 0.7 eV under the highest, and with nitrogen can put it further. Its conduction edge passes over up to as many empty levels that are spread over fewer than ten atoms.", "run_times": ["r²SCAN and HSE06 on the channel's crystal in our DFT code (8 atoms): 279 s on 16 vCPUs (AMD EPYC).", "melt, quench and vibrations of the glass with PET-MAD, 6 runs (105 atoms): 1,273 to 3,228 s each on 4 vCPUs (AMD EPYC, Intel Xeon).", "r²SCAN relaxation of the glass in our DFT code, 6 runs (105 atoms): 143 to 1,404 s each on 16 vCPUs (AMD EPYC, Intel Xeon).", "levels of the glass in our DFT code, once with HSE06 and twice with dielectric-dependent PBE0, 6 runs (105 atoms): 282 to 732 s each on 16 vCPUs (AMD EPYC).", "melt and quench of the insulator on the channel with PET-MAD, 10 runs (244 atoms): 633 to 1,778 s each on 16 vCPUs (AMD EPYC, Intel Xeon).", "r²SCAN relaxation of the stack in our DFT code, 10 runs (244 atoms): 227 to 1,178 s each on 16 vCPUs (AMD EPYC, Intel Xeon)."]}